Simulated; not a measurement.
{"formula": "SnS", "space_group": "Cmcm", "property": "barrier to an ion's migration", "of": {"ion": "Sn", "charge": 2, "mechanism": "interstitial", "path": "the easiest"}, "method": {"name": "a search for hops in the learned potential PET-MAD, which gave no path to be calculated in r²SCAN+rVV10", "program": "UPET 0.3.1 and ASE 3.30", "known_error": "For insulators' own interstitials we have compared only four barriers with measurements, and plain r²SCAN was 0.2 to 0.4 eV too low for F in three fluorites, and 0.06 for Ag in AgBr."}, "notes": ["Within one search, any second potential only recalculates the energies, with no atom moved, and its figures aren't given here.", "The values leave out spin–orbit coupling.", "The remaining notes are on the crystal's structure and ground state.", "A real form can lie above another if it is made at high pressure or temperature. DFT can also misrank two forms, as r²SCAN puts rutile above anatase, and hcp Co above bcc."], "caution": "The crystal's structure or ground state is in some doubt; see the notes after the results.", "structure": {"cell": {"a": 4.062, "b": 11.565, "c": 4.063}, "sites": [["Sn", "4c", 0, 0.1251, 0.25], ["S", "4c", 0, 0.3476, 0.25]], "relaxed_in": "r²SCAN+rVV10", "starting_structure": "a calculated one from the Materials Project"}, "values": {"barrier_eV": null}, "ground_state": {"method": "r²SCAN+rVV10", "program": "dft", "energy_above_hull_meV_per_atom": 23, "magnetic_order": "none"}, "notes_on_the_results": {"notes": ["No barrier is given, since the perfect crystal is unstable in the learned potential PET-MAD: relaxed from small random shifts, its atoms end up to 0.2 Å from their sites, and its energy falls by 12 meV per atom, which is too far for the search to follow hops between those sites. That rests on structures that the potential relaxed and DFT didn't.", "The remaining notes are on the crystal's structure and ground state.", "The crystal lies 23 meV per atom above another structure of this formula, a measured one (COD 8104281) in space group Pnma.", "In r²SCAN+rVV10, a gap as narrow as this crystal's is often half the real one, or less."]}, "run_times": {"this_property": ["The learned potential PET-MAD, relaxations and nudged elastic bands for an interstitial's hops, unfinished (49 atoms): 19 s on 16 vCPUs (Intel Xeon)."]}}